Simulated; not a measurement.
{"formula": "MnGeO", "space_group": "P1", "property": "magnetic ground state among collinear orders", "method": {"name": "r²SCAN", "program": "dft", "known_error": "On oxides and halides that come out as metals without a U in our tests, it told rightly whether a magnet has a net moment or is an antiferromagnet in 25 of 44, and gave moments to 32 of 38 that have no magnetic order. Its competing phases and elements may have used any of our builds. Put on one zero, their energies agreed within 0.13 meV per atom in nine of ten, but about one magnetic run in fifty ended in another state."}, "notes": ["The moments are spins alone, and a site's is that within a sphere whose radius is about 0.4 of its atom's shortest bond.", "A label such as Mn1 counts that element's sites, in the structure's order.", "Plain r²SCAN's moments in the antiferromagnetic metals that we tested were about right where the measured ones are large, but 1 to 2 μB too high where those are about 2 μB or less. Plain r²SCAN also gives moments, small or large, to many metals that have no magnetic order.", "Without a U, r²SCAN can turn an insulating oxide or halide with moments into a metal.", "r²SCAN's large moments on Mn made several metals' volumes over 5% too large in our tests."], "caution": "Some of these results are doubtful; see the notes after them.", "structure": {"cell": {"a": 2.909, "b": 5.339, "c": 6.377, "alpha": 111.16, "beta": 91.13, "gamma": 104.53}, "sites": [["Mn", "1a", 0, 0, 0], ["Mn", "1a", 0.2824, 0.5795, 0.2205], ["Ge", "1a", 0.2257, 0.4785, 0.6322], ["Ge", "1a", 0.9628, 0.9368, 0.5538], ["O", "1a", 0.3478, 0.6971, 0.9466], ["O", "1a", 0.6434, 0.2934, 0.1195]], "relaxed_in": "r²SCAN", "starting_structure": "a calculated one from the Alexandria database"}, "values": {"magnetic_order": "antiferromagnetic", "kind_of_order_is_decided_in_this_method": true, "net_moment_μB_per_formula_unit": 0.0, "site_moments_μB": {"Mn1": [3.75, -3.75], "Mn2": [3.56, -3.56], "O1": [0.04, -0.04]}, "list_of_orders": [{"order": "the ground state's order (spins opposed in all of the Mn1–Mn2 pairs at 2.79 Å, all of the Mn1–Mn1 pairs at 2.91 Å, all of the Mn1–Mn2 pairs at 3.29 Å, none at 4.02 Å, none at 4.04 Å, all at 4.83 Å and none at 4.84 Å)", "energy_meV_per_magnetic_atom": -123}, {"order": "spins opposed in all of the Mn1–Mn2 pairs at 2.79 Å, all of the Mn1–Mn1 pairs at 2.91 Å, none of the Mn1–Mn2 pairs at 3.29 Å, none at 4.02 Å, none at 4.04 Å, none at 4.83 Å and all at 4.84 Å", "energy_meV_per_magnetic_atom": -118}, {"order": "spins opposed in all of the Mn1–Mn2 pairs at 2.79 Å, all of the Mn1–Mn1 pairs at 2.91 Å, all of the Mn1–Mn2 pairs at 3.29 Å, none at 4.02 Å, none at 4.04 Å, none at 4.83 Å and all at 4.84 Å", "energy_meV_per_magnetic_atom": -117}, {"order": "spins opposed in all of the Mn1–Mn2 pairs at 2.79 Å, none of the Mn1–Mn1 pairs at 2.91 Å, all of the Mn1–Mn2 pairs at 3.29 Å, all at 4.02 Å, all at 4.04 Å, all at 4.83 Å and all at 4.84 Å", "energy_meV_per_magnetic_atom": -73}, {"order": "parallel spins", "energy_meV_per_magnetic_atom": 0}]}, "ground_state": {"method": "r²SCAN", "program": "dft", "energy_above_hull_meV_per_atom": 285}, "notes_on_the_results": {"notes": ["By their coarse meshes of k-points, the list's energies can be several meV off.", "The crystal's relaxation began in space group Cm with 6 atoms in the primitive cell, and didn't keep that symmetry.", "Spins are opposed in all of the Mn1–Mn2 pairs at 2.79 Å and in all of the Mn1–Mn1 pairs at 2.91 Å. The spins form (101) layers 1.2 Å apart, two up and two down. The pairs that O bridges at over 140° are Mn–O–Mn at 4.02 Å (177°) and 4.04 Å (177°), all parallel.", "This is the lowest state found from 31 collinear starts. The list's distances and energies, per Mn, are from rougher runs with fewer k-points, on one structure close to the final one. With the two compared states relaxed and with the full k-points, this state lies 100 meV per Mn below parallel spins. The list leaves out further states, from −114 up.", "Parallel spins gain 101 meV per Mn by a distortion that changes the crystal's symmetry, to which an opposed order led, and the comparison allows for that."]}}